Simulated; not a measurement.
{"material": "amorphous SiO₂/largely crystalline HfO₂ with an oxide layer of 50% La and 50% Nb, at 10.9×10¹⁴ cations/cm²", "family": "thinner and thicker dipole layers between amorphous silica and largely crystalline hafnia", "design": {"dopant": "La", "codopant": "Nb", "share": 50, "cations": 12}, "added_cations_1e14_per_cm2": {"La": 5.44, "Nb": 5.44}, "method": "Learned potentials made this structure. NEP89 quenched the two films, and PET-MAD relaxed them, and then, with every mass set to 25 u, melted the middle of the stack at 5000 K, held it at 3200 K for 4.5 ps, cooled it to 1400 K in 9 ps and then to 100 K, and relaxed it. r²SCAN at 500 eV (PAW, Γ point, dipole correction) then relaxed it for up to 12 steps, towards 0.12 eV/Å. Atoms tagged 0 stayed where the potentials put them, and those tagged 2 moved as one body. The undoped stacks' and crystalline oxides' values were calculated beforehand in the DFT code, with the same PAW files. A threshold shift is the vacuum step of a blank, which is the same stack with a layer of HfO₂, less this stack's. The blank's layer has as many cations as this one. What HSE06 adds to the blank is taken from a blank with eight. No cell was tested for whether bonds still join the silica to the hafnia.", "check_against_measurements": "At this dose the method failed its check. With La, Al and Y, mean shifts from the blank were 0.37 V off, where predicting no shift gives 0.29, though the three came out in the measured order. From the stack with no layer, which wasn't the check's zero, they were 0.20 V off. The measured values were interpolated or scaled from other doses, and the other elements and quantities are unchecked at this one. Measured with La alone, in other stacks: −55 mV for each 10¹⁴/cm² (Suarez-Segovia et al., IEEE Electron Device Letters), and −0.35 V from a cap of unknown dose (Sato et al., VLSI Symposium 2008). No measured shift was compared for Nb.", "limits": "There is no silicon channel, gate metal or fixed charge, and the layer was put at the interface by hand. The potentials have no explicit long-range electrostatics. PET-MAD's energies favour large dipoles more than r²SCAN's do, so it probably exaggerates differences between layers. The slab's free faces can set its gap. The melt's height is fixed by an assumed volume for each oxide, which the added thickness mostly repeats.", "note": "This is one small glass. Its step scatters from glass to glass by 0.6 to 1.2 V, depending on the layer, so only the mean of many is a prediction. A state's shares are as the DFT code divides it among the atoms, and another division would give other shares.", "zero_of_the_shifts": "The blank only adds HfO₂ to HfO₂, which should shift nothing, yet its vacuum step lies 0.41 ± 0.05 V from that of the stack with no layer, for an unknown cause. So the zero of these shifts is unsure by about that much, and those from the blank were mostly more negative than the measured ones.", "threshold_shift_of_all_cells_V": {"mean": -0.447, "standard_error": 0.075, "cells": 128, "mean_from_the_stack_with_no_layer": -0.037}, "r2SCAN": {"vacuum_step_hafnia_less_silica_eV": -1.169, "slab_gap_eV": 3.774, "highest_filled_state_shares": {"O": 0.95, "Si": 0.0, "Hf": 0.05, "La": 0.0, "Nb": 0.0}, "lowest_empty_state_shares": {"O": 0.32, "Si": 0.0, "Hf": 0.02, "La": 0.04, "Nb": 0.61}, "threshold_shift_V": 0.1, "largest_force_left_eV_per_angstrom": 0.06, "dopants": {"La": {"effective_coordination_number": 5.04, "oxygen_bond_angstrom": 2.413, "share_of_its_oxygens_on_Si": 0.25, "share_of_its_oxygens_on_Hf": 0.38}, "Nb": {"effective_coordination_number": 4.67, "oxygen_bond_angstrom": 1.923, "share_of_its_oxygens_on_Si": 0.15, "share_of_its_oxygens_on_Hf": 0.41}}, "Si_O_Si_bridges": 44, "oxygens_on_one_Si": 8, "O_O_bonds": 0}, "HSE06_on_that_structure": {"vacuum_step_hafnia_less_silica_eV": -1.266, "slab_gap_eV": 4.928}, "structure_from_the_learned_potentials": {"cell_angstrom": [10.5, 10.5, 31.0], "elements": "O O Si O Si O Si O O O O Si O Si O O Si O O O O O O Si O O O O Si O O O Si Si Si O O Si O O Si O Si O O Si Si O O Si O Si Si O Si Si O O O O O O O O O O O Si O O Si Si O O Hf Hf O O O Hf Hf O O O O Hf Hf O Hf O Hf Hf O O O O O O O Hf Hf O O O O O O O O O Hf Hf O O O Hf Hf O O Hf O Hf O O O O Hf O Hf Hf O Hf Hf O O O O O Hf O Hf O O O La La O Nb O O O O O O O O O La O Nb O O O O O O O Nb O O La O Nb Nb O O Nb La La O", "tags": "000011001110110101010000001100001000010110110011101011110100011001001010111221221112122122212111212211112111122112121222212221112221122212121221111111111111111111111111111111111111", "positions_angstrom": [[2.664, 7.051, 7.397], [5.564, 3.476, 7.868], [6.219, 0.589, 6.898], [2.446, 10.055, 8.808], [5.74, 0.875, 13.652], [8.201, 10.322, 9.874], [6.163, 3.412, 6.368], [1.375, 8.033, 5.364], [2.392, 8.815, 14.059], [6.819, 6.444, 9.954], [0.512, 7.243, 12.016], [8.824, 4.387, 7.186], [5.171, 6.071, 12.054], [4.736, 1.893, 11.118], [7.292, 1.156, 8.01], [0.556, 5.265, 10.27], [5.41, 6.345, 5.874], [4.231, 7.07, 9.753], [6.736, 7.254, 5.565], [0.282, 9.726, 10.226], [0.376, 8.959, 7.615], [8.032, 5.595, 7.866], [9.531, 3.603, 8.426], [0.558, 3.048, 8.448], [3.46, 4.846, 8.446], [6.916, 9.828, 6.164], [3.372, 1.098, 11.367], [5.738, 0.986, 10.181], [0.179, 8.973, 6.017], [4.008, 6.889, 5.18], [3.392, 2.081, 8.468], [5.607, 4.732, 5.55], [0.757, 3.977, 11.23], [7.649, 8.38, 6.356], [3.836, 6.4, 8.324], [9.908, 4.815, 6.045], [5.872, 1.86, 5.901], [9.358, 10.016, 10.926], [5.21, 6.528, 7.473], [1.45, 7.623, 9.603], [8.902, 2.194, 12.009], [7.77, 8.082, 7.966], [5.517, 6.969, 10.769], [9.358, 7.11, 9.774], [9.162, 8.438, 5.718], [3.307, 0.58, 7.846], [8.008, 6.81, 8.93], [8.682, 8.906, 11.884], [9.845, 3.48, 11.886], [0.934, 4.253, 5.94], [3.643, 4.352, 14.517], [4.21, 3.451, 8.732], [7.26, 1.118, 9.651], [5.424, 2.103, 12.62], [1.171, 9.086, 8.996], [7.132, 8.842, 12.401], [0.987, 2.714, 5.318], [4.578, 3.319, 10.332], [1.383, 4.032, 7.469], [1.86, 5.415, 5.306], [4.829, 0.07, 7.594], [1.078, 2.886, 9.997], [7.918, 2.219, 10.685], [2.594, 0.757, 6.391], [7.766, 3.491, 6.386], [7.672, 6.02, 15.501], [0.278, 0.039, 5.511], [2.464, 6.873, 5.777], [5.993, 8.446, 11.317], [0.528, 1.597, 7.7], [0.312, 6.834, 10.484], [1.073, 1.298, 6.17], [1.259, 6.344, 18.42], [6.082, 8.881, 15.893], [8.663, 5.353, 21.638], [2.403, 8.711, 25.399], [0.933, 8.714, 24.006], [7.5, 3.66, 21.582], [8.904, 8.722, 23.798], [2.405, 1.709, 25.398], [8.671, 8.759, 21.65], [10.084, 10.465, 22.042], [10.07, 7.022, 22.101], [1.258, 10.462, 25.82], [4.259, 1.097, 19.952], [2.404, 5.207, 25.396], [10.321, 3.46, 24.283], [1.658, 1.799, 20.759], [7.658, 5.213, 25.383], [3.702, 6.96, 25.769], [5.067, 6.962, 24.293], [3.451, 1.546, 21.704], [3.701, 10.46, 25.774], [4.769, 8.679, 20.31], [8.164, 0.498, 17.136], [7.513, 10.459, 21.888], [8.904, 1.712, 23.801], [10.079, 5.324, 20.14], [0.936, 5.21, 24.0], [5.065, 10.461, 24.296], [3.662, 5.216, 21.678], [10.04, 8.747, 20.14], [4.812, 10.486, 22.188], [1.987, 8.858, 20.067], [3.65, 8.715, 23.813], [7.508, 7.058, 21.882], [2.311, 6.836, 21.569], [0.578, 0.438, 18.67], [9.597, 1.862, 20.127], [6.179, 8.713, 24.0], [5.068, 3.46, 24.293], [0.56, 3.449, 20.313], [10.05, 3.521, 22.133], [6.182, 1.71, 24.006], [4.419, 3.372, 22.116], [10.323, 6.962, 24.282], [3.379, 8.637, 21.694], [8.954, 6.965, 25.751], [6.511, 10.459, 25.818], [7.656, 8.713, 25.385], [8.907, 5.214, 23.798], [6.094, 7.049, 20.355], [1.257, 3.462, 25.82], [8.953, 10.464, 25.762], [3.654, 1.708, 23.812], [2.264, 10.331, 21.972], [8.403, 1.829, 21.71], [4.134, 7.048, 15.057], [7.659, 1.71, 25.389], [10.319, 10.464, 24.286], [3.702, 3.457, 25.769], [9.556, 1.738, 17.994], [5.992, 10.414, 20.432], [6.182, 5.213, 23.999], [6.512, 3.465, 25.814], [1.26, 6.959, 25.814], [4.828, 6.92, 22.165], [8.952, 3.463, 25.754], [0.786, 7.097, 20.239], [3.653, 5.208, 23.813], [6.729, 3.643, 19.444], [0.935, 1.713, 24.004], [6.513, 6.963, 25.813], [1.781, 1.793, 14.221], [5.694, 5.589, 14.124], [1.671, 6.429, 13.748], [4.778, 5.463, 20.023], [2.191, 3.381, 15.082], [8.846, 9.794, 14.768], [2.365, 4.388, 20.327], [3.423, 9.643, 16.663], [0.397, 3.387, 18.295], [5.893, 10.302, 18.337], [0.967, 4.738, 15.531], [9.821, 0.807, 11.837], [6.377, 1.338, 15.083], [10.138, 7.109, 14.953], [3.336, 4.977, 18.181], [6.743, 10.326, 12.917], [0.833, 10.383, 20.453], [7.174, 7.719, 13.577], [5.131, 3.412, 18.279], [5.867, 7.292, 18.216], [4.38, 0.04, 13.993], [6.919, 1.728, 20.164], [1.7, 4.333, 12.478], [8.502, 8.069, 17.079], [8.457, 7.685, 15.172], [8.215, 3.358, 18.166], [7.324, 8.775, 19.927], [1.893, 0.208, 12.667], [8.319, 2.074, 13.501], [8.363, 0.986, 15.252], [6.752, 8.771, 17.612], [9.751, 2.064, 15.959], [7.459, 5.541, 19.837], [3.964, 8.938, 15.116], [4.207, 1.24, 17.661], [9.872, 5.257, 17.36], [2.813, 2.959, 16.797]]}, "structure_after_r2SCAN": {"cell_angstrom": [10.5, 10.5, 31.0], "elements": "O O Si O Si O Si O O O O Si O Si O O Si O O O O O O Si O O O O Si O O O Si Si Si O O Si O O Si O Si O O Si Si O O Si O Si Si O Si Si O O O O O O O O O O O Si O O Si Si O O Hf Hf O O O Hf Hf O O O O Hf Hf O Hf O Hf Hf O O O O O O O Hf Hf O O O O O O O O O Hf Hf O O O Hf Hf O O Hf O Hf O O O O Hf O Hf Hf O Hf Hf O O O O O Hf O Hf O O O La La O Nb O O O O O O O O O La O Nb O O O O O O O Nb O O La O Nb Nb O O Nb La La O", "tags": "000011001110110101010000001100001000010110110011101011110100011001001010111221221112122122212111212211112111122112121222212221112221122212121221111111111111111111111111111111111111", "positions_angstrom": [[2.664, 7.051, 7.397], [5.564, 3.476, 7.868], [6.219, 0.589, 6.898], [2.446, 10.055, 8.808], [5.586, 0.858, 13.599], [8.178, 10.344, 9.837], [6.163, 3.412, 6.368], [1.375, 8.033, 5.364], [2.54, 8.643, 13.743], [6.786, 6.477, 9.963], [0.434, 7.317, 11.994], [8.824, 4.387, 7.186], [5.076, 6.157, 12.052], [4.684, 1.868, 11.053], [7.292, 1.156, 8.01], [0.68, 5.29, 10.335], [5.41, 6.345, 5.874], [4.193, 7.104, 9.738], [6.736, 7.254, 5.565], [0.26, 9.762, 10.203], [0.376, 8.959, 7.615], [8.032, 5.595, 7.866], [9.531, 3.603, 8.426], [0.558, 3.048, 8.448], [3.46, 4.846, 8.446], [6.916, 9.828, 6.164], [3.332, 1.05, 11.204], [5.731, 0.978, 10.157], [0.179, 8.973, 6.017], [4.008, 6.889, 5.18], [3.392, 2.081, 8.468], [5.607, 4.732, 5.55], [0.749, 3.943, 11.217], [7.649, 8.38, 6.356], [3.836, 6.4, 8.324], [9.908, 4.815, 6.045], [5.872, 1.86, 5.901], [9.326, 10.057, 10.889], [5.21, 6.528, 7.473], [1.434, 7.648, 9.61], [8.845, 2.257, 11.896], [7.77, 8.082, 7.966], [5.471, 7.018, 10.761], [9.351, 7.04, 9.759], [9.162, 8.438, 5.718], [3.307, 0.58, 7.846], [7.982, 6.803, 8.93], [8.631, 8.944, 11.822], [9.788, 3.55, 11.82], [0.934, 4.253, 5.94], [3.712, 4.197, 14.32], [4.21, 3.451, 8.732], [7.238, 1.136, 9.624], [5.316, 2.07, 12.557], [1.162, 9.103, 8.99], [7.083, 8.859, 12.339], [0.987, 2.714, 5.318], [4.57, 3.326, 10.322], [1.383, 4.032, 7.469], [1.86, 5.415, 5.306], [4.829, 0.07, 7.594], [1.067, 2.875, 9.988], [7.904, 2.295, 10.558], [2.594, 0.757, 6.391], [7.766, 3.491, 6.386], [7.789, 5.971, 15.286], [0.278, 0.039, 5.511], [2.464, 6.873, 5.777], [5.927, 8.521, 11.256], [0.528, 1.597, 7.7], [0.3, 6.843, 10.481], [1.073, 1.298, 6.17], [1.058, 6.386, 17.946], [5.956, 8.897, 15.522], [8.373, 5.412, 21.101], [2.057, 8.765, 24.864], [0.586, 8.768, 23.47], [7.205, 3.726, 21.042], [8.557, 8.776, 23.263], [2.059, 1.763, 24.863], [8.385, 8.814, 21.129], [9.782, 10.511, 21.547], [9.765, 7.073, 21.573], [0.911, 10.517, 25.284], [4.025, 1.206, 19.38], [2.058, 5.261, 24.861], [9.974, 3.515, 23.748], [1.376, 1.86, 20.306], [7.311, 5.267, 24.848], [3.356, 7.014, 25.233], [4.721, 7.016, 23.758], [3.197, 1.62, 21.133], [3.354, 10.514, 25.238], [4.518, 8.731, 19.777], [8.049, 0.434, 16.792], [7.215, 10.514, 21.354], [8.558, 1.766, 23.266], [9.816, 5.366, 19.614], [0.589, 5.264, 23.465], [4.718, 10.516, 23.76], [3.388, 5.261, 21.129], [9.77, 8.812, 19.638], [4.507, 10.545, 21.646], [1.716, 8.891, 19.575], [3.303, 8.77, 23.277], [7.208, 7.114, 21.362], [2.03, 6.872, 21.049], [0.396, 0.451, 18.2], [9.359, 1.866, 19.658], [5.833, 8.767, 23.464], [4.722, 3.515, 23.757], [0.295, 3.502, 19.85], [9.72, 3.576, 21.619], [5.835, 1.764, 23.471], [4.153, 3.427, 21.594], [9.976, 7.016, 23.746], [3.103, 8.68, 21.146], [8.608, 7.019, 25.216], [6.165, 10.514, 25.282], [7.31, 8.767, 24.849], [8.561, 5.268, 23.262], [5.802, 7.074, 19.839], [0.911, 3.516, 25.284], [8.606, 10.518, 25.226], [3.307, 1.762, 23.277], [1.998, 10.387, 21.44], [8.096, 1.889, 21.185], [3.972, 6.869, 15.149], [7.312, 1.765, 24.853], [9.973, 10.518, 23.75], [3.355, 3.511, 25.233], [9.424, 1.742, 17.572], [5.7, 10.496, 19.91], [5.835, 5.267, 23.463], [6.166, 3.519, 25.278], [0.913, 7.013, 25.279], [4.531, 6.975, 21.628], [8.606, 3.517, 25.219], [0.52, 7.155, 19.727], [3.307, 5.262, 23.277], [6.511, 3.714, 18.885], [0.589, 1.767, 23.468], [6.167, 7.018, 25.277], [1.643, 1.663, 13.886], [5.689, 5.527, 14.097], [1.746, 6.436, 13.625], [4.497, 5.503, 19.469], [2.094, 3.318, 14.584], [8.863, 9.706, 14.493], [2.079, 4.419, 19.853], [3.253, 9.536, 16.474], [0.233, 3.372, 17.849], [5.725, 10.339, 17.852], [0.999, 4.73, 15.252], [9.76, 0.866, 11.775], [6.243, 1.38, 14.998], [10.237, 7.104, 14.844], [2.972, 4.942, 17.574], [6.683, 10.315, 12.959], [0.573, 10.437, 19.989], [7.165, 7.653, 13.417], [4.989, 3.528, 17.623], [5.726, 7.322, 17.724], [4.239, 0.057, 13.984], [6.657, 1.799, 19.626], [1.694, 4.155, 12.502], [8.437, 8.109, 16.776], [8.55, 7.699, 14.915], [8.046, 3.395, 17.69], [7.082, 8.823, 19.405], [1.901, -0.003, 12.455], [8.116, 2.149, 13.309], [8.242, 0.901, 14.922], [6.676, 8.806, 17.283], [9.612, 2.0, 15.541], [7.207, 5.602, 19.317], [3.956, 8.79, 15.05], [4.237, 1.355, 16.964], [9.657, 5.239, 16.89], [2.568, 2.833, 16.35]]}, "run_times": ["melt and quench of 2 cells with the learned potential PET-MAD, 64 runs (180 atoms): 2,250 to 5,180 s each on 4 vCPUs (AMD EPYC, Intel Xeon).", "r²SCAN relaxation, 128 runs (180 atoms): 137 to 967 s each on 16 vCPUs (AMD EPYC, Intel Xeon).", "HSE06 single point, 4 runs (180 atoms): 591 to 1,078 s each on 16 vCPUs (AMD EPYC, Intel Xeon)."]}